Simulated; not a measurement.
{"formula": "CsRbK2OBr2", "space_group": "I4mm", "property": "refractive index and optical absorption", "method": {"name": "r²SCAN+rVV10 by independent particles, moved to HSE06's gap, without excitons, local fields, phonons or spin–orbit coupling", "program": "dft", "known_error": "In our tests on 54 crystals with direct gaps over 1.2 eV, it missed the refractive index measured below the gap by 3% on average, while Abbe numbers were about a quarter too high, and absorption near the edge was often only half the measured."}, "notes": ["The onsets share the error of HSE06's gap. In our tests on 150 semiconductors to which it gave 1 to 4 eV, HSE06 missed the measured gap by 0.3 eV on average, and was up to about 1 eV too narrow in ionic ones.", "The remaining notes are on the crystal's structure and ground state.", "The gap in r²SCAN+rVV10 is typically 20 to 30% too narrow, by our tests."], "structure": {"cell": {"a": 5.19, "c": 17.377}, "sites": [["Cs", "2a", 0, 0, 0], ["Rb", "2a", 0, 0, 0.3116], ["K", "4b", 0, 0.5, 0.1569], ["O", "2a", 0, 0, 0.1582], ["Br", "2a", 0, 0, 0.5208], ["Br", "2a", 0, 0, 0.7882]], "relaxed_in": "r²SCAN+rVV10", "starting_structure": "a calculated one from the Open Quantum Materials Database"}, "values": {"refractive_index_at_long_wavelengths": 1.65, "electronic_permittivity": 2.73, "refractive_index_at_589_nm": 1.7, "refractive_index_at_589_nm_by_polarisation": {"across c": 1.66, "along c": 1.77}, "birefringence_at_long_wavelengths": 0.077, "birefringence_at_589_nm": 0.106, "abbe_number": null, "onset_of_direct_absorption_at_1_per_μm_eV": 2.58, "onset_above_band_gap_eV": 0.26, "onset_of_direct_absorption_at_10_per_μm_eV": 4.76, "direct_absorption_at_589_nm_per_μm": 0, "efficiency_of_an_ideal_solar_cell_0.5_μm_thick_by_direct_absorption_percent": 10.1}, "ground_state": {"method": "r²SCAN+rVV10", "program": "dft", "energy_above_hull_meV_per_atom": 4, "magnetic_order": "none"}, "notes_on_the_results": {"notes": ["Every transition is moved up by 0.90 eV, which makes the least direct gap 2.31 eV, as in HSE06. That is also its band gap.", "The transition across r²SCAN+rVV10's least direct gap, at Γ, is weak: its Kane energy 2|p|²/m is 0.16 eV, as a mean over polarisations (0.24 across c and 0.00 along c). That is summed over the 2 transitions within about 0.03 eV of the lowest. No transition at that point up to 3.0 eV higher has a mean Kane energy of 1 eV.", "Some polarisation reaches 1 per μm at 2.56 eV, and at 3.73 eV all of them do, a spread of 1.17 eV. By axis, it is first reached at 3.73 eV across c and 2.56 eV along c.", "Up to 9 eV, the mean ε₂, smoothed by 0.1 eV, has peaks of 0.47 at 4.7 eV, 3.1 at 7.7 eV and 3.5 at 8.8 eV.", "The mean index rises by 0.0599 from 656 to 486 nm, for an Abbe number of 11.6, which doesn't count, since the crystal absorbs at or near those wavelengths.", "Sunlight (AM1.5G) offers 8.7 mA/cm² above the band gap of 2.31 eV, of which a film 500 nm thick on a mirror, with no reflection at its front, absorbs 5.5. With only the radiative loss of a perfect absorber with that gap, a film's efficiency would be 10.1%."]}, "run_times": {"this_property": ["HSE06 single point with band energies (7 atoms, 64 k-points, bands at 2 k-points): 31 s on 16 vCPUs (Intel Xeon).", "r²SCAN+rVV10 single point with independent-particle optics (7 atoms, 64 k-points, 69 bands, k·p interpolation between the k-points): 58 s on 4 vCPUs (Intel Xeon).", "r²SCAN+rVV10 single point with independent-particle optics (7 atoms, 64 k-points, 1 k-point for the optics, 13 empty bands): 37 s on 4 vCPUs (Intel Xeon).", "Together these used 15 vCPU-minutes."]}}